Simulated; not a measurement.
{"formula": "Bi3SnO7", "space_group": "C222_1", "property": "band gap", "method": {"name": "HSE06, without phonons or spin–orbit coupling", "program": "dft", "known_error": "We have no test on such magnets, and in our tests on 44 magnetic insulators of 3d metals HSE06 missed the measured gap by 0.7 eV on average."}, "notes": ["Whether the gap is direct is judged in the zone of the magnetic cell, which is twice as large as the crystal's primitive cell and folds its bands.", "Spin–orbit coupling, which is left out, may narrow or close this gap.", "In our tests on 266 insulators with bismuth, it took 0.45 eV off the gap in the median, and up to 1.7.", "HSE06 with spin–orbit coupling isn't set up here for magnets.", "The remaining notes are on the crystal's structure and ground state.", "The ground state's band edges weren't searched for again with spin–orbit coupling, so its gap with that may be too wide. The ground state's two gaps alone don't show whether spin–orbit coupling has inverted the bands.", "r²SCAN can choose the wrong magnetic order, or give one to a crystal that really has none."], "caution": "The crystal's structure or ground state is in some doubt; see the notes after the results.", "values": {"band_gap_eV": 0.67, "gap_type": "indirect", "least_direct_gap_eV": 0.74, "band_gap_with_spin_orbit_eV": null, "sizes_of_the_largest_moments_within_atomic_spheres_μB": {"O": 0.28}}, "structure": {"cell": {"a": 7.804, "b": 10.763, "c": 7.667}, "sites": [["Bi", "4a", 0.0431, 0, 0], ["Bi", "8c", 0.2349, 0.2626, 0.7618], ["Sn", "4a", 0.5036, 0, 0], ["O", "4b", 0, 0.1378, 0.25], ["O", "4b", 0, 0.5693, 0.25], ["O", "4b", 0, 0.8549, 0.25], ["O", "8c", 0.1803, 0.3633, 0.0435], ["O", "8c", 0.2105, 0.3835, 0.4583]], "relaxed_in": "r²SCAN", "starting_structure": "a calculated one from the Alexandria database"}, "ground_state": {"method": "r²SCAN", "program": "dft", "energy_above_hull_meV_per_atom": 67, "band_gap_eV": 0.25, "band_gap_with_spin_orbit_eV": 0.24, "magnetic_order": "antiferromagnetic"}, "notes_on_the_results": {"notes": ["The remaining notes are on the crystal's structure and ground state.", "By the formula's charges, its Bi has a partly filled s shell, so in the real crystal those ions may split into two valences, and have no moments. In our tests the lowest forms of BaBiO₃, SrBiO₃ and BiO₂ had two Bi sites and no moments."]}, "run_times": {"this_property": ["HSE06 single point with band energies, 2 runs (44 atoms, 18 k-points, spin-polarised): 7.4 min (bands at 3 k-points) and 22 min (bands at 7 k-points) on 32 vCPUs (AMD EPYC)."]}}